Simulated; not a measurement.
{"formula": "Sr2InGa3", "space_group": "Fmmm", "property": "optical response and colour of a metal", "method": {"name": "r²SCAN", "program": "dft", "known_error": "In our tests on 21 metals, its reflectance near 633 nm missed the measured one by 4 percentage points in the median, but by 19 to 28 in copper, TiN and AuAl₂, and in an earlier test by 38 in VN."}, "notes": ["The spectrum is that of independent particles, without local fields or spin–orbit coupling. The free electrons' damping isn't calculated, but taken as 0.1 eV. The transitions between bands are smeared by 0.1 eV, and their lifetimes, which would smooth peaks and dips, are left out.", "A reflectance is a flat surface's at normal incidence, and the colour is that of its mirror reflection in daylight. They and ε are means over polarisations. The film is free-standing and has that mean ε, and the sunlight is AM1.5G. The sphere is far smaller than the wavelength, and a value for a range is a mean over photon energy. The dip is the lowest clear local minimum from 390 to 750 nm, and its place is only rough.", "The lowest plasmon is taken as the first energy at which ε₁ rises through zero with an ε₂ under 2, or under 5 if that zero is sharp. The strongest peak of energy loss can lie far higher. Over 8 eV ε₁ often grazes zero, so the plasmon can be many eV wide, and another zero could have counted. Its energy hasn't been tested against measurement."], "structure": {"cell": {"a": 8.885, "b": 9.63, "c": 15.421}, "sites": [["Sr", "8f", 0.25, 0.25, 0.25], ["Sr", "8h", 0, 0.2503, 0], ["In", "8i", 0, 0, 0.1666], ["Ga", "8i", 0, 0, 0.3389], ["Ga", "16n", 0.2417, 0, 0.4196]], "relaxed_in": "r²SCAN", "starting_structure": "a calculated one from the Alexandria database"}, "values": {"unscreened_plasma_energy_of_free_electrons_eV": 3.65, "least_unscreened_plasma_energy_over_polarisations_eV": 2.81, "polarisation_of_plasmon_and_onset": "along c", "lowest_plasmon_eV": 11.35, "interband_onset_eV": null, "reflectance_percent": {"450 nm": 39, "550 nm": 40, "633 nm": 53, "650 nm": 53}, "permittivity_at_633_nm": {"ε1": -2.6, "ε2": 17}, "dip_in_reflectance": {"wavelength_nm": 510, "reflectance_percent": 33}, "interband_ε2": {"0.5 eV": 15, "0.75 eV": 19, "1 eV": 17, "1.25 eV": 11, "1.5 eV": 15, "2 eV": 15, "3 eV": 15, "5 eV": 5.7}, "plasmonic_quality_−ε1/ε2_at_633_nm": 0.15, "colour_CIELAB": {"L*": 71, "a*": 13, "b*": 5, "C*": 14}, "sunlight_absorbed_by_an_opaque_piece_percent": 53, "daylight_through_a_10_nm_film_percent": 40, "width_of_hyperbolic_range_eV": 0.0, "absorption_of_a_small_sphere_in_water_um2_per_um3": {"400 to 700 nm": 15, "700 to 1350 nm": 5.2}, "mean_interband_ε2_from_800_to_2500_nm": 15}, "ground_state": {"method": "r²SCAN", "program": "dft", "energy_above_hull_meV_per_atom": 37, "magnetic_order": "none"}, "notes_on_the_results": {"notes": ["The free electrons' plasma energy is 3.65 eV (4.0 along a, 2.8 along b and 4.0 along c). The plasmon is given for light polarised along c, where the crystal conducts best. That polarisation's ε₁ first rises through zero at 1.28 eV, but with an ε₂ of 16 that is too damped to count as a plasmon. The lowest zero that is sharp, or has little loss, is the plasmon at 11.35 eV. By axis, the lowest plasmons are: none under 8 eV (a zero at 1.30 eV is too damped) along a, 0.86 eV along b and none under 8 eV (a zero at 1.28 eV is too damped) along c.", "Up to 8 eV, the mean ε₂ of the transitions between bands has local peaks of 19 at 0.8 eV, 19 at 1.8 eV and 15 at 3.0 eV. For light polarised along c, the ε₂ of the transitions between bands is already over 1 at 0.3 eV, the lowest energy that is looked at, so no onset is given. A clear window, in which it stays under 1 just above the plasmon, is looked for only where the plasmon lies under 5 eV.", "At 633 nm, by axis, ε is −7.1 + 19i along a, 5.4 + 11i along b and −6.1 + 20i along c. Depending on the polarisation, it reflects 61% along a, 39% along b and 60% along c, a contrast of 22 points.", "Between 0.5 and 5 eV, a small sphere of it in water absorbs with its most prominent peak at 2.26 eV, where its cross-section for each volume is 23 μm² per μm³ and ε is −1.4 + 8.9i for the polarisation that absorbs most. By 5 eV that cross-section has risen further, to 102. The sphere's plasmon needs ε₁ near −3.5 and a small ε₂.", "From 2.94 eV to 4.92 eV, ε₁ is negative for one polarisation and positive for another, and that is the widest of several such stretches. But to count as hyperbolic it has to be larger in size than ε₂ in both, and no such range is 0.05 eV wide. Within that stretch it comes nearest at 3.60 eV, where ε is −7.5 + 10i along a, 6.3 + 8.5i along b and −7.6 + 10i along c."]}, "run_times": {"this_property": ["r²SCAN single point with independent-particle optics (12 atoms, 192 k-points, 48-point k-mesh for the optics, 183 bands, k·p interpolation between the k-points): 96 s on 4 vCPUs (AMD EPYC)."]}}